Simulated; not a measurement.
{"material": "amorphous Si₄O₅N₂", "defect": "Bi in place of Si", "method": "These results are calculated by density functional theory, in the hybrid HSE06 unless a key names another functional. The film is modelled by 6 periodic cells, with no surface, which were chosen from 32 for a low energy, a wide gap and few dangling bonds. First learned NEP potentials quenched them from the melt at about 4 K/ps and a chosen density, with springs against gas molecules, and the learned PET-MAD-S 1.6 annealed those. r²SCAN then aged each by keeping whichever of over 100 local disturbances lowered it, and r²SCAN+rVV10 relaxed it to zero stress. Plain r²SCAN then relaxed its atoms once more. Each site is a random Si atom of a cell. The film only relaxes about the defect, and isn't melted or annealed with it, so an impurity that was there during growth may be bonded otherwise. Our plane-wave PAW DFT code relaxed each charge at fixed volume and spin, first in r²SCAN (500 eV) from distorted starts and from the neighbouring charges' structures, and then in HSE06 (450 eV) from the best of those, at the k-point (¼, ¼, ¼), with Γ too for the band edges. Spin–orbit coupling and zero-point motion are left out. Charged cells have Kumagai and Oba's correction, and vertical levels that of Gake et al., both in our own code, with the film's dielectric constants from perturbation theory in r²SCAN, at Γ in one to three of its cells.", "known_error": "In our tests, mostly on vacancies, H and main-group guests in oxides and nitrides, a site's thermodynamic level in HSE06 moved by 0.05 eV in VASP at the same structures (root mean square), by 0.2 in a cell four times as large, and by 0.2 with 60% more starts, which moved a mean of six sites by 0.1. Most hardly moved, and a few by 1 eV or more. Those starts moved HSE06's vertical levels by 0.4 eV, and formation energies in both HSE06 and r²SCAN by 0.2, apart from two sites in Si₃N₄. Where we compared them, HSE06's gaps of such cells lay from about 1.5 eV under measured ones (SiO₂ and AlN) to about 1 over (Nb₂O₅), so whether a level near an edge is in a real film's gap isn't settled.", "check_against_measurements": "We found no measured level of an identified defect in an amorphous nitride. In HSE06, eleven vertical levels in amorphous oxides were 0.9 eV from measured absorption, photoemission and detrapping energies (root mean square), which misses our bar of 0.6, though an absorption also has the attraction that these leave out. The error in a change was 1.2 eV, against 2.1 for predicting none. HSE06's thermodynamic levels in two silicate glasses failed against redox potentials in melts: under 80% of pairs were in order, and changes were worse than predicting none. A melt compensates each charge and these cells don't, and the errors follow the defect's charge, by about 1 eV for each unit.", "warnings": ["Some of these results are doubtful; see the notes after them."], "definitions": "A level is the Fermi level at which two relaxed charges are equal in energy, whatever barrier lies between them. A vertical level keeps the atoms of its first charge, and has no attraction between electron and hole. Each method's edges are its own highest filled and lowest empty levels of the same cell with nothing added. They can be tail states, and they and the film's own traps can lie on the miscoordinated atoms that a fast quench leaves. U is the level at which a charge gains an electron less that at which it loses one. It is given only at sites where every carrier is on or beside the defect, and the spin on the Bi changes in both steps with no bond between anions made or broken, so its mean needn't be the difference of the mean levels. A carrier counts as spread if under about half of it lies in a sphere of 15 atoms' volume. So small a cell can't hold a shallow, hydrogen-like state. A state with no unpaired electron is spin-restricted. Each method has its own state of each charge, which is the lowest that it found, except that one with a spread carrier has to be 0.7 eV lower to count, and one with a carrier trapped elsewhere 0.5 eV. Charges that weren't tried can be lower, as the film itself can trap further carriers. A bond is any contact within 0.45 Å of the covalent radii's sum that no third atom bridges at over 80°. Formation energies have the Fermi level at the method's own valence edge, and exchange atoms with rhombohedral Bi and Si. They leave out what the glass itself gained, where undoing the defect shows a gain. If the Bi held all the change, its formal valence would be the charge plus 4.", "charges_tried": ["+1", "0", "−1", "−2"], "sites": 6, "levels": [{"charges": "+1/0", "above_valence_edge_in_hse06_ev": {"mean": 0.71, "standard_deviation": 0.5, "sites": 6}, "below_conduction_edge_in_hse06_ev": {"mean": 4.74, "standard_deviation": 0.36, "sites": 6}, "above_valence_edge_by_site_in_hse06_ev": [1.46, 0.15, 0.82, 0.53, 0.25, 1.06], "above_valence_edge_where_all_carriers_are_on_or_beside_the_defect_in_hse06_ev": {"mean": 0.82, "standard_deviation": 0.54, "sites": 4}, "above_valence_edge_in_r2scan_ev": {"mean": 0.03, "standard_deviation": 0.55, "sites": 5}, "notes_on_hse06": ["At 1 of the 6 sites a carrier lies mainly on the film's atoms beyond the defect's first neighbours at charge +1 and 0, in a trap that the film has anyway or that the defect made.", "At 1 of the 6 sites a carrier lies mainly on the film's atoms beyond the defect's first neighbours at charge 0, in a trap that the film has anyway or that the defect made.", "At 1 of the 6 sites the spin changes on the atoms beside the Bi, and hardly on the Bi itself."]}, {"charges": "0/−1", "above_valence_edge_in_hse06_ev": {"mean": 1.55, "standard_deviation": 0.37, "sites": 6}, "below_conduction_edge_in_hse06_ev": {"mean": 3.91, "standard_deviation": 0.25, "sites": 6}, "above_valence_edge_by_site_in_hse06_ev": [1.95, 1.43, 1.54, 1.88, 0.92, 1.56], "above_valence_edge_where_all_carriers_are_on_or_beside_the_defect_in_hse06_ev": {"mean": 1.58, "standard_deviation": 0.47, "sites": 4}, "above_valence_edge_in_r2scan_ev": {"mean": 0.95, "standard_deviation": 0.35, "sites": 6}, "notes_on_hse06": ["At 2 of the 6 sites a carrier lies mainly on the film's atoms beyond the defect's first neighbours at charge 0, in a trap that the film has anyway or that the defect made.", "At 1 of the 6 sites the spin changes on the atoms beside the Bi, and hardly on the Bi itself."]}, {"charges": "−1/−2", "above_valence_edge_in_hse06_ev": {"mean": 4.97, "standard_deviation": 0.97, "sites": 6}, "below_conduction_edge_in_hse06_ev": {"mean": 0.49, "standard_deviation": 0.81, "sites": 6}, "above_valence_edge_by_site_in_hse06_ev": [5.81, 3.76, 4.05, 6.25, 5.11, 4.81], "above_valence_edge_where_all_carriers_are_on_or_beside_the_defect_in_hse06_ev": {"mean": 5.0, "standard_deviation": 1.08, "sites": 5}, "above_valence_edge_in_r2scan_ev": {"mean": 4.25, "standard_deviation": 0.93, "sites": 6}, "notes_on_hse06": ["At 2 of the 6 sites it lies above the conduction edge, so charge −2 is at best metastable.", "At 1 of the 6 sites a carrier lies mainly on the film's atoms beyond the defect's first neighbours at charge −2, in a trap that the film has anyway or that the defect made."]}], "vertical_levels": [{"from_charge": "+1", "to_charge": "0", "above_valence_edge_in_hse06_ev": {"mean": 3.58, "standard_deviation": 1.13, "sites": 5}, "below_conduction_edge_in_hse06_ev": {"mean": 1.9, "standard_deviation": 1.42, "sites": 5}, "above_valence_edge_by_site_in_hse06_ev": [2.56, null, 3.92, 4.63, 4.56, 2.21], "notes_on_hse06": ["At 1 of the 6 sites there is no value, as a carrier lay away from the defect, the orbital nearest the gap wasn't the defect's, the changed state wasn't found on it, or a calculation failed. The mean leaves such sites out."]}, {"from_charge": "0", "to_charge": "+1", "above_valence_edge_in_hse06_ev": {"mean": 0.19, "standard_deviation": 0.36, "sites": 2}, "below_conduction_edge_in_hse06_ev": {"mean": 5.63, "standard_deviation": 0.18, "sites": 2}, "above_valence_edge_by_site_in_hse06_ev": [0.44, null, null, null, null, -0.06], "notes_on_hse06": ["At 4 of the 6 sites there is no value, as a carrier lay away from the defect, the orbital nearest the gap wasn't the defect's, the changed state wasn't found on it, or a calculation failed. The mean leaves such sites out.", "At 1 of the 6 sites it lies within the valence band."]}, {"from_charge": "0", "to_charge": "−1", "above_valence_edge_in_hse06_ev": {"mean": 2.91, "standard_deviation": 0.69, "sites": 4}, "below_conduction_edge_in_hse06_ev": {"mean": 2.68, "standard_deviation": 0.34, "sites": 4}, "above_valence_edge_by_site_in_hse06_ev": [3.47, null, null, 3.15, 1.91, 3.11], "notes_on_hse06": ["At 2 of the 6 sites there is no value, as a carrier lay away from the defect, the orbital nearest the gap wasn't the defect's, the changed state wasn't found on it, or a calculation failed. The mean leaves such sites out."]}, {"from_charge": "−1", "to_charge": "0", "above_valence_edge_in_hse06_ev": {"mean": 0.48, "standard_deviation": 0.52, "sites": 2}, "below_conduction_edge_in_hse06_ev": {"mean": 4.86, "standard_deviation": 0.15, "sites": 2}, "above_valence_edge_by_site_in_hse06_ev": [null, null, null, 0.85, 0.11, null], "notes_on_hse06": ["At 4 of the 6 sites there is no value, as a carrier lay away from the defect, the orbital nearest the gap wasn't the defect's, the changed state wasn't found on it, or a calculation failed. The mean leaves such sites out."]}, {"from_charge": "−1", "to_charge": "−2", "above_valence_edge_in_hse06_ev": {"mean": 5.97, "standard_deviation": 1.14, "sites": 3}, "below_conduction_edge_in_hse06_ev": {"mean": -0.53, "standard_deviation": 0.81, "sites": 3}, "above_valence_edge_by_site_in_hse06_ev": [7.23, 5.0, 5.69, null, null, null], "notes_on_hse06": ["At 2 of the 6 sites it lies within the conduction band.", "At 3 of the 6 sites there is no value, as a carrier lay away from the defect, the orbital nearest the gap wasn't the defect's, the changed state wasn't found on it, or a calculation failed. The mean leaves such sites out."]}, {"from_charge": "−2", "to_charge": "−1", "above_valence_edge_in_hse06_ev": {"mean": 3.52, "standard_deviation": 0.76, "sites": 5}, "below_conduction_edge_in_hse06_ev": {"mean": 1.88, "standard_deviation": 0.54, "sites": 5}, "above_valence_edge_by_site_in_hse06_ev": [4.18, 2.69, 2.96, 4.44, 3.35, null], "notes_on_hse06": ["At 1 of the 6 sites there is no value, as a carrier lay away from the defect, the orbital nearest the gap wasn't the defect's, the changed state wasn't found on it, or a calculation failed. The mean leaves such sites out."]}], "u_by_charge_in_hse06_ev": {"0": {"mean": 0.5, "standard_deviation": 0.01, "sites": 2}, "−1": {"mean": 4.03, "standard_deviation": 0.23, "sites": 2}}, "states_in_hse06": [{"charge": "+1", "sites_by_where_its_carriers_lie": {"on or beside the defect": 5, "some trapped elsewhere in the film": 1}, "sites_where_it_is_the_lowest_of_the_charges_tried_somewhere_in_the_gap": 6, "sites_by_unpaired_electrons": {"0": 5, "2": 1}, "sites_by_element_with_most_spin": {"N": 1}, "sites_with_a_new_bond_between_anions": {"N–O": 2, "N–N": 1}, "the_guests_spin_and_bonds_are_of": "the 5 of these sites with no carrier elsewhere", "bonds_of_the_added_Bi": {"O": {"mean_number": 2.4, "mean_length_angstrom": 2.16}, "N": {"mean_number": 1.6, "mean_length_angstrom": 2.19}}, "formation_energy_in_r2scan_ev": {"mean": 6.17, "standard_deviation": 1.11, "sites": 5}}, {"charge": "0", "sites_by_where_its_carriers_lie": {"on or beside the defect": 4, "some trapped elsewhere in the film": 2}, "sites_where_it_is_the_lowest_of_the_charges_tried_somewhere_in_the_gap": 6, "sites_by_unpaired_electrons": {"1": 6}, "sites_by_element_with_most_spin": {"N": 4, "O": 2}, "the_guests_spin_and_bonds_are_of": "the 4 of these sites with no carrier elsewhere", "spin_on_the_added_Bi_where_the_state_has_unpaired_electrons": {"mean": 0.16, "standard_deviation": 0.09, "sites": 4}, "bonds_of_the_added_Bi": {"O": {"mean_number": 2.8, "mean_length_angstrom": 2.13}, "N": {"mean_number": 1.5, "mean_length_angstrom": 2.21}}, "formation_energy_in_r2scan_ev": {"mean": 6.39, "standard_deviation": 0.88, "sites": 6}}, {"charge": "−1", "sites_by_where_its_carriers_lie": {"on or beside the defect": 6}, "sites_where_it_is_the_lowest_of_the_charges_tried_somewhere_in_the_gap": 6, "sites_by_unpaired_electrons": {"0": 6}, "bonds_of_the_added_Bi": {"O": {"mean_number": 2.0, "mean_length_angstrom": 2.14}, "N": {"mean_number": 1.3, "mean_length_angstrom": 2.18}}, "formation_energy_in_r2scan_ev": {"mean": 7.34, "standard_deviation": 0.74, "sites": 6}}, {"charge": "−2", "sites_by_where_its_carriers_lie": {"on or beside the defect": 5, "some trapped elsewhere in the film": 1}, "sites_where_it_is_the_lowest_of_the_charges_tried_somewhere_in_the_gap": 4, "sites_by_unpaired_electrons": {"1": 6}, "sites_by_element_with_most_spin": {"Bi": 5, "Si": 1}, "the_guests_spin_and_bonds_are_of": "the 5 of these sites with no carrier elsewhere", "spin_on_the_added_Bi_where_the_state_has_unpaired_electrons": {"mean": 0.59, "standard_deviation": 0.03, "sites": 5}, "bonds_of_the_added_Bi": {"O": {"mean_number": 1.8, "mean_length_angstrom": 2.24}, "N": {"mean_number": 1.4, "mean_length_angstrom": 2.29}}, "formation_energy_in_r2scan_ev": {"mean": 11.59, "standard_deviation": 1.24, "sites": 6}}], "film": {"cells": 6, "atoms_in_a_cell": {"N": 20, "O": 50, "Si": 40}, "atoms_of_all_its_cells_by_number_of_bonds_in_r2scan": {"N": {"2": 3, "3": 117}, "O": {"2": 298, "3": 2}, "Si": {"3": 1, "4": 239}}, "density_in_r2scan_rvv10_g_per_cm3": 2.5, "static_dielectric_constant_in_r2scan": 4.69, "electronic_dielectric_constant_in_r2scan": 2.55, "gap_in_hse06_ev": 5.45, "gap_in_r2scan_ev": 4.48, "cells_found_to_trap_one_hole_stably_with_nothing_added_in_hse06": "6 of 6", "level_of_that_hole_above_valence_edge_in_hse06_ev": {"mean": 0.21, "standard_deviation": 0.18, "sites": 6}, "cells_found_to_trap_one_electron_stably_with_nothing_added_in_hse06": "6 of 6", "level_of_that_electron_above_valence_edge_in_hse06_ev": {"mean": 4.62, "standard_deviation": 0.86, "sites": 6}}, "notes_on_the_results": {"warnings": ["HSE06 often shares a hole between two O in silica, as at five of our six sites of Al there, where spin resonance finds it on one."]}, "run_times": ["a batch of r²SCAN relaxations in our DFT code, 128 runs (110 atoms): 12 to 1,503 s each on 16 vCPUs (AMD EPYC).", "a batch of r²SCAN single points in our DFT code, 6 runs (110 atoms): 8 to 16 s each on 16 vCPUs (AMD EPYC).", "a batch of HSE06 relaxations in our DFT code, 37 runs (110 atoms): 65 to 660 s each on 16 vCPUs (AMD EPYC).", "a batch of HSE06 single points in our DFT code, 12 runs (110 atoms): 26 to 1,079 s each on 16 vCPUs (AMD EPYC, Intel Xeon)."]}